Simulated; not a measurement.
{"formula": "Na2MnV2S6", "space_group": "C2/m", "property": "magnetic ground state among collinear orders", "method": {"name": "r²SCAN", "program": "dft", "known_error": "On metals of V to Ni other than oxides and halides in our tests, it told rightly whether a magnet has a net moment or is an antiferromagnet in 82 of 96, made strong magnets' net moments 14% too large on average, and gave moments to 13 of 22 that have no magnetic order. Its competing phases and elements may have used any of our builds. Put on one zero, their energies agreed within 0.13 meV per atom in nine of ten, but about one magnetic run in fifty ended in another state."}, "notes": ["The moments are spins alone, and a site's is that within a sphere whose radius is about 0.4 of its atom's shortest bond.", "A label such as S1 counts that element's sites, in the structure's order.", "The polarisation is averaged over about 0.1 eV.", "Without a U, r²SCAN can turn an insulating sulfide or selenide with moments into a metal, as r²SCAN did GaV₄S₈ in our tests, though most such metals had no gap in HSE06 either.", "r²SCAN can give a metal moments that are too large, or that the real one lacks, and can choose the wrong order."], "caution": "Some of these results are doubtful; see the notes after them.", "values": {"magnetic_order": "ferromagnetic", "kind_of_order_is_decided_in_this_method": false, "net_moment_μB_per_formula_unit": 7.0, "magnetisation_T": 0.39, "site_moments_μB": {"Mn": 3.39, "V": 1.66, "S1": -0.13, "S2": -0.07}, "spin_polarisation_at_fermi_level_percent": 100, "whole_band_gap_of_the_insulating_spin_eV": 1.5, "list_of_orders": [{"order": "parallel spins", "energy_meV_per_magnetic_atom": 0}, {"order": "spins opposed in none of the V–V pairs at 3.18 Å, none of the Mn–V pairs at 3.46 Å, none at 3.60 Å and all of the Mn–Mn pairs at 6.90 Å", "energy_meV_per_magnetic_atom": 0.8}, {"order": "spins opposed in none of the V–V pairs at 3.18 Å, none of the Mn–V pairs at 3.46 Å, all at 3.60 Å and none of the Mn–Mn pairs at 6.90 Å", "energy_meV_per_magnetic_atom": 25}, {"order": "Mn opposed to V (spins opposed in none of the V–V pairs at 3.18 Å, all of the Mn–V pairs at 3.46 Å, all at 3.60 Å and none of the Mn–Mn pairs at 6.90 Å)", "energy_meV_per_magnetic_atom": 89}, {"order": "spins opposed in all of the V–V pairs at 3.18 Å, half of the Mn–V pairs at 3.46 Å, half at 3.60 Å and none of the Mn–Mn pairs at 6.90 Å", "energy_meV_per_magnetic_atom": 116}]}, "structure": {"cell": {"a": 6.141, "b": 10.371, "c": 6.902, "beta": 105.92}, "sites": [["Na", "4g", 0, 0.1754, 0], ["Mn", "2c", 0, 0, 0.5], ["V", "4h", 0, 0.3468, 0.5], ["S", "4i", 0.2649, 0, 0.2909], ["S", "8j", 0.2208, 0.166, 0.6943]], "relaxed_in": "r²SCAN", "starting_structure": "a calculated one from the Alexandria database"}, "ground_state": {"method": "r²SCAN", "program": "dft", "energy_above_hull_meV_per_atom": 4}, "notes_on_the_results": {"notes": ["By their coarse meshes of k-points, the list's energies can be several meV off.", "The magnetic order is undecided, since the lowest states are too close to rank with confidence. One of them has opposed spins and no net moment, and the values are for another.", "This is the lowest state found from 14 collinear starts. The list's distances and energies, per Mn or V atom, are from rougher runs with fewer k-points, on the structure relaxed from parallel spins. With the full k-points, and relaxed only where that promised a gain, the best other state lies 0.9 meV per Mn or V atom higher. The list leaves out further states, from +26 up.", "It is a half-metal, with its gap in the minority spin."]}}